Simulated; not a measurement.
{"formula": "TiPd2", "space_group": "I4/mmm", "property": "core-level shift in X-ray photoemission", "of": {"line": "Pd 3d", "reference": "palladium, in space group 225"}, "method": {"name": "r²SCAN without spin–orbit coupling, with a core electron lifted to the Fermi level on one atom in a supercell of 27 atoms, and the valence electrons relaxed (ΔSCF). Our own script subtracts the reference crystal's result", "program": "VASP 6.6.1", "known_error": "In our tests on 43 lines of metals it missed the measured shifts by 0.3 eV on average, and Pd's and Pt's in intermetallics were about 0.6 too high."}, "notes": ["A positive shift is a higher binding energy than the reference's. The initial-state part is from the level's depth in the ground state, and the screening part is positive where the hole is screened less well than in the reference. Satellites, vibrations and surfaces are left out.", "The level's depth is from the crystal's own cell, and the screening part from two runs of the supercell with the same settings, with the hole and without. There the hole's atom is a species of its own, and the others may have softer PAW files.", "The reference was calculated at its measured structure."], "structure": {"cell": {"a": 3.244, "c": 8.681}, "sites": [["Ti", "2a", 0, 0, 0], ["Pd", "4e", 0, 0, 0.3429]], "relaxed_in": "r²SCAN", "starting_structure": "a calculated one from the Materials Project"}, "values": {"binding_energy_from_the_fermi_level_eV": 336.2, "binding_energy_shift_eV": 1.12, "initial_state_part_eV": 0.58, "screening_part_eV": 0.54, "counted_from": "the Fermi level", "reference_counted_from": "the Fermi level"}, "ground_state": {"method": "r²SCAN", "program": "our DFT code", "energy_above_hull_meV_per_atom": 0, "magnetic_order": "none"}, "run_times": {"this_property": ["VASP, r²SCAN ground state with its core levels, 2 runs: 15 s (1 atom, 24×24×24 k-mesh) and 65 s (3 atoms, 4,608 k-points) on 16 vCPUs (AMD EPYC).", "VASP, r²SCAN ΔSCF core-level binding energy from a ground state and a core-hole run, 2 runs (27 atoms, 4×4×4 k-mesh): 3.8 to 4.9 min each on 16 vCPUs (AMD EPYC).", "Together these used 2.7 vCPU-hours.", "Its runs, timed or not, include those on its reference."]}}